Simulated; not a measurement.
{"formula": "La2AuIn3", "space_group": "Pmm2", "property": "plasma frequency and Fermi velocity", "method": {"name": "r²SCAN", "program": "The DFT code and BoltzTraP2 26.3.1", "known_error": "In our tests on 28 metals, its plasma frequencies missed the measured ones by 13% in the median and were mostly too high, most of all in the magnets Fe and FeSn, at 1.7 and 2.6 times the measured."}, "notes": ["BoltzTraP2 interpolated the bands from 224 irreducible k-points. The sums over the Fermi surface are at 300 K, without spin–orbit coupling. The plasma frequency is Drude's, unscreened. All electrons are taken to have one mean free path λ, which isn't calculated. Correlations that make electrons heavier are left out.", "These are the figures of the magnetic order that is given, and can change much with that order."], "caution": "The crystal's structure or ground state is in some doubt; see the notes after the results.", "structure": {"cell": {"a": 3.932, "b": 4.902, "c": 8.506}, "sites": [["La", "1a", 0, 0, 0], ["La", "1b", 0, 0.5, 0.4787], ["Au", "1c", 0.5, 0, 0.3192], ["In", "1c", 0.5, 0, 0.6472], ["In", "1d", 0.5, 0.5, 0.1603], ["In", "1d", 0.5, 0.5, 0.8218]], "relaxed_in": "r²SCAN", "starting_structure": "a calculated one from the Alexandria database"}, "values": {"plasma_frequency_eV": 3.48, "rms_fermi_velocity_1e5_m_per_s": 4.44, "resistivity_times_mean_free_path_1e-16_ohm_m2": 19.6, "lowest_plasma_frequency_eV": 2.67, "highest_plasma_frequency_eV": 4.47, "resistivity_times_mean_free_path_along_best_axis_1e-16_ohm_m2": 11.4, "resistivity_times_mean_free_path_along_worst_axis_1e-16_ohm_m2": 37.6, "spin_polarisation_of_current_percent": -10}, "ground_state": {"method": "r²SCAN", "program": "dft", "energy_above_hull_meV_per_atom": 25, "magnetic_order": "ferromagnetic", "kind_of_order_is_decided_in_this_method": false}, "notes_on_the_results": {"notes": ["The plasma frequency is 4.47 eV along a, 3.01 along b and 2.67 along c, with a root mean square of 3.48.", "The resistivity times λ is 11.4 × 10⁻¹⁶ Ω m² along a, 25.9 along b and 37.6 along c, with a harmonic mean of 19.6.", "The mean plasma frequency is 2.33 eV for the majority spin and 2.58 eV for the minority spin, which add in squares. In these sums the two spins have 0.30 and 0.34 states per eV and atom, with root-mean-square velocities of 4.32 and 4.53 × 10⁵ m/s. With one relaxation time, the current's spin polarisation is 10%, in favour of the minority spin.", "The remaining notes are on the crystal's structure and ground state.", "The magnetic order is undecided, since a rougher run with opposed spins, which are slight within the atomic spheres, ended near or below parallel spins and wasn't followed up. DFT often gives a metal weak moments that the real one lacks, so this one's may not be real."]}, "run_times": {"this_property": ["r²SCAN single point with band energies, 3 runs (6 atoms, 504 k-points, spin-polarised): from 21 s (bands at 224 k-points) to 41 s (bands at 320 k-points) on 16 vCPUs (AMD EPYC), summing to 93 s.", "BoltzTraP2, band interpolation and Boltzmann transport, 2 runs (6 atoms, 9 bands): 6 s (92 irreducible k-points) and 6 s (224 irreducible k-points) on 4 vCPUs (Intel Xeon).", "Together these used 26 vCPU-minutes."]}}